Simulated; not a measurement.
{"formula": "TiCr2Ni9", "space_group": "P4/mmm", "property": "plasma frequency and Fermi velocity", "method": {"name": "r²SCAN", "program": "The DFT code and BoltzTraP2 26.3.1", "known_error": "In our tests on 28 metals, its plasma frequencies missed the measured ones by 13% in the median and were mostly too high, most of all in the magnets Fe and FeSn, at 1.7 and 2.6 times the measured."}, "notes": ["BoltzTraP2 interpolated the bands from 2356 irreducible k-points. The sums over the Fermi surface are at 300 K, without spin–orbit coupling. The plasma frequency is Drude's, unscreened. All electrons are taken to have one mean free path λ, which isn't calculated. Correlations that make electrons heavier are left out.", "These are the figures of the magnetic order that is given, and can change much with that order.", "The remaining notes are on the crystal's structure and ground state.", "r²SCAN puts the magnetic metals Cr, Fe and Co too low in energy beside many of their compounds, so one that has been made can seem unstable, most of all where that element is among its competing phases.", "r²SCAN can give a metal moments that are too large, or that the real one lacks, and can choose the wrong order."], "values": {"plasma_frequency_eV": 3.05, "rms_fermi_velocity_1e5_m_per_s": 2.26, "resistivity_times_mean_free_path_1e-16_ohm_m2": 15.6, "lowest_plasma_frequency_eV": 2.4, "highest_plasma_frequency_eV": 3.32, "resistivity_times_mean_free_path_along_best_axis_1e-16_ohm_m2": 12.9, "resistivity_times_mean_free_path_along_worst_axis_1e-16_ohm_m2": 27.3, "spin_polarisation_of_current_percent": 17}, "structure": {"cell": {"a": 3.543, "c": 10.643}, "sites": [["Ti", "1a", 0, 0, 0], ["Cr", "2g", 0, 0, 0.3364], ["Ni", "1c", 0.5, 0.5, 0], ["Ni", "2e", 0, 0.5, 0.5], ["Ni", "2h", 0.5, 0.5, 0.3336], ["Ni", "4i", 0, 0.5, 0.1684]], "relaxed_in": "r²SCAN", "starting_structure": "a calculated one from the Alexandria database"}, "ground_state": {"method": "r²SCAN", "program": "dft", "energy_above_hull_meV_per_atom": 25, "magnetic_order": "ferromagnetic"}, "notes_on_the_results": {"notes": ["The plasma frequency is 3.32 eV in the ab plane and 2.40 along c, with a root mean square of 3.05.", "The resistivity times λ is 12.9 × 10⁻¹⁶ Ω m² in the ab plane and 27.3 along c, with a harmonic mean of 15.6.", "The mean plasma frequency is 2.34 eV for the majority spin and 1.96 eV for the minority spin, which add in squares. In these sums the two spins have 0.73 and 0.05 states per eV and atom, with root-mean-square velocities of 1.79 and 5.79 × 10⁵ m/s. With one relaxation time, the current's spin polarisation is 17%, in favour of the majority spin."]}, "run_times": {"this_property": ["r²SCAN single point with band energies, 17 runs (12 atoms, 784 k-points, spin-polarised): from 18 s (bands at 60 k-points) to 45 s (bands at 320 k-points) on 16 vCPUs, summing to 9.1 min.", "BoltzTraP2, band interpolation and Boltzmann transport, 5 runs (12 atoms): from 11 s (26 bands, 60 irreducible k-points) to 66 s (28 bands, 2,356 irreducible k-points) on 4 vCPUs, summing to 2.1 min.", "Together these used 2.6 vCPU-hours."]}}